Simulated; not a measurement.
{"formula": "KZn4(PO4)3", "space_group": "Pccn", "property": "relaxed structure and formation energy", "method": {"name": "r²SCAN", "program": "dft", "known_error": "On oxides and halides in our tests, it missed measured formation enthalpies by 0.07 eV per atom and volumes by 1% on average. Its competing phases and elements may have used any of our builds. Put on one zero, their energies agreed within 0.13 meV per atom in nine of ten, but about one magnetic run in fifty ended in another state."}, "notes": ["A learned potential took the relaxation's first steps, and DFT finished it. No distortion of lower symmetry was looked for, except any that an order of spins or orbitals brings, so the crystal may be unstable against one.", "The hull is built from a list of measured and predicted phases of these elements, in the same method. Most of those were relaxed by a learned potential and then loosely by DFT, which in a few left the potential's cell as it was.", "A label such as Zn1 counts that element's sites, in the structure's order.", "The formation energy is relative to bcc K, hcp Zn, black P (measured enthalpies usually start from red P or else from white P, which lies higher) and O₂ molecules.", "Our list of phases has no other structure of this formula, so none was compared.", "The gap in r²SCAN is typically 20 to 30% too narrow, by our tests."], "structure": {"cell": {"a": 8.166, "b": 13.817, "c": 9.625}, "sites": [["K", "4c", 0.25, 0.25, 0.1915], ["Zn", "8e", 0.0868, 0.6454, 0.4967], ["Zn", "8e", 0.1056, 0.5509, 0.1922], ["P", "4d", 0.25, 0.75, 0.2538], ["P", "8e", 0.2449, 0.0657, 0.4335], ["O", "8e", 0.0968, 0.7378, 0.3428], ["O", "8e", 0.1181, 0.0876, 0.3212], ["O", "8e", 0.1322, 0.1498, 0.9358], ["O", "8e", 0.1593, 0.5293, 0.3919], ["O", "8e", 0.1674, 0.0528, 0.5758], ["O", "8e", 0.2362, 0.6601, 0.6555]], "relaxed_in": "r²SCAN", "before_relaxation": {"source": "a measured one from the Crystallography Open Database", "space_group": "Pccn", "cell": {"a": 8.166, "b": 13.81, "c": 9.675}, "sites": [["K", "4c", 0.25, 0.25, 0.193], ["Zn", "8e", 0.0867, 0.6456, 0.4974], ["Zn", "8e", 0.1055, 0.5505, 0.1932], ["P", "4d", 0.25, 0.75, 0.2538], ["P", "8e", 0.2454, 0.0655, 0.4338], ["O", "8e", 0.0978, 0.737, 0.3415], ["O", "8e", 0.1182, 0.0871, 0.3233], ["O", "8e", 0.1327, 0.1501, 0.9364], ["O", "8e", 0.158, 0.5288, 0.393], ["O", "8e", 0.1703, 0.0518, 0.575], ["O", "8e", 0.2356, 0.6604, 0.6556]]}}, "values": {"formation_energy_eV_per_atom": -2.21, "energy_above_hull_meV_per_atom": 0, "cohesive_energy_eV_per_atom": 4.76, "band_gap_eV": 4.24, "gap_is_direct": true, "least_direct_gap_eV": 4.24, "density_g_per_cm3": 3.58, "volume_Å3_per_atom": 13.57, "magnetic_order": "none", "dimensions_of_bonding": 3, "is_polar": false, "nearest_neighbours_Å": {"P–O": 1.52, "Zn–O": 1.89, "K–O": 2.78}, "neighbours": {"K": "10 O at 2.78 to 3.02 Å", "Zn1 and Zn2": "4 O at 1.89 to 2.02 Å [ZnO₄ tetrahedron, angles 97 to 120°]", "P1 and P2": "4 O at 1.52 to 1.58 Å", "O1, O2 and O5": "1 P at 1.52 to 1.53 Å, 1 Zn at 1.89 to 1.96 Å (P–O–Zn 122 to 137°) and 1 K at 2.78 to 3.02 Å", "O3": "1 P at 1.54 Å, 1 Zn at 1.90 Å (P–O–Zn 126°) and 2 K at 2.89 and 2.98 Å", "O4 and O6": "1 P at 1.57 to 1.58 Å and 2 Zn at 1.97 to 2.02 Å"}, "shortest_distances_of_other_pairs_Å": {"Zn–Zn": 3.21, "K–Zn": 3.6}, "lowest_mixture_of_other_formulas": [{"formula": "Zn3(PO4)2", "space_group": "C2/c", "share_of_atoms": 0.65, "formation_energy_eV_per_atom": -2.133, "structure_is_from": "the Materials Project"}, {"formula": "KZnPO4", "space_group": "P6_3", "share_of_atoms": 0.35, "formation_energy_eV_per_atom": -2.317, "structure_is_from": "the Materials Project"}], "energy_above_that_mixture_meV_per_atom": -13}, "measured": ["Measured at an unlisted temperature: a = 8.166 Å, b = 13.810 Å and c = 9.675 Å (Averbuch-Pouchot and Durif, Acta Crystallographica B, 1979; COD 1007082). The relaxed volume is 0.5% smaller. In the measured cell, the relaxed fractional coordinates put every atom within 0.03 Å of its measured place.", "Measured: volume 13.64 Å³/atom (diffraction)."], "notes_on_the_results": {"notes": ["Through its 4 O, each Zn shares corners with 2 Zn (Zn–O–Zn 108 to 117°) and 4 P. Through its 4 O, P1 shares corners with 6 Zn. Through its 4 O, P2 shares corners with 5 Zn. That count leaves out K.", "The relaxed crystal is itself among the listed phases, one from the Materials Project, and the Materials Project or the COD lists a sample in its space group.", "No moments survive from a start with parallel spins.", "The band gap is direct, at Γ. The valence bands are as high at a point near k = (0.27, 0, 0), to within 0.01 eV. Here k is in the reciprocal axes of the conventional cell."]}, "run_times": {"relaxation_and_ground_state": ["The learned potential PET-MAD, first guess at the structure, which DFT may not use (80 atoms): 28 s on 4 vCPUs (Intel Xeon).", "r²SCAN single point, 2 runs (80 atoms): 18 s (12 k-points, spin-polarised) and 37 s (36 k-points) on 16 vCPUs.", "r²SCAN relaxation (80 atoms, 12 k-points, 6 steps): 24 s on 16 vCPUs (AMD EPYC).", "r²SCAN single point with band energies, 2 runs (80 atoms, 12 k-points): 55 s (bands at 75 k-points) and 56 s (bands at 19 k-points) on 16 vCPUs.", "Together these used 53 vCPU-minutes."]}}